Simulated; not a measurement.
{"molecule": "BCl2(dmp)", "what": "The cross section and rate for the ionisation of dichloro(3-dimethylaminopropyl)borane by electrons, with its polarisability, in the gas", "formula": "C5H12BCl2N", "ligands": {"dmp": "3-dimethylaminopropyl"}, "about": "Each species is calculated as one molecule in vacuum, in its lowest form found. Molecules are chosen to fill series, and some have never been made.", "series": ["The ions of MCl2(dmp), in the gas", "The ions of BCl2X, in the gas"], "method": {"structure": "The lowest form found of the neutral, a singlet, from starts that the learned potential OrbMol-v2 proposed. It was relaxed in ωB97X-D3(BJ), in PySCF.", "cross_section": "The binary-encounter-Bethe (BEB) model of Kim and Rudd (Phys. Rev. A 50, 3954), a formula with no fitted constant, on the binding and kinetic energies of Hartree–Fock orbitals from PySCF 2.15.1. Those are in def2-TZVP. The level with the largest share (96%) of the orbital that ωB97X-D3(BJ)'s ion lacks is moved to ωB97M-V's vertical ionisation energy, as is any that lies above that, and the others keep Hartree–Fock's energies, which are often too deep. The rates depend strongly on those levels, so they're rougher than the peak. It's the total over all the ions that a collision gives, but leaves out excitation followed by autoionisation. Orbitals of like energies are listed together. Atoms beyond Ne have that basis uncontracted, and SBKJC core potentials, after Huo and Kim (Chem. Phys. Lett. 319, 576). Ionisation from those cores is left out.", "on_G₀W₀'s_levels": "The same sum, on ωB97X-D3(BJ)'s orbitals in that basis, with their binding energies from PySCF's G₀W₀ (density-fitted, by analytic continuation), and with no level moved. Each estimates a band of the photoelectron spectrum, without spin–orbit coupling, though beyond about 20 eV a real band often breaks up into satellites. Levels that DFT puts deeper than 40 eV only keep DFT's energies, and are marked so. A level's make-up is Löwdin's, in the free atoms' orbitals.", "dipole_and_polarisability": "ωB97M-V without its VV10 term, in PySCF, with all electrons in x2c-TZVPPall and diffuse functions. The polarisability is the electronic part alone, from the dipole in small static fields."}, "checks_against_measurements": ["On 13 measured peak cross sections of main-group molecules (etchants, CO2 and halides of Si, Ga, Ge and Sn), BEB on Hartree–Fock's levels is off by a mean of 1.54 Å² (20.6%), and it misses the limits that were set beforehand (20% in values, 50% in their differences, and 85% of those with the right sign). Its mean signed error is -9.8%, and its largest is 3.71 Å². Its differences between related molecules are 38% off, and 10 of the 11 that are clearly not zero have the right sign. On those 13, BEB on G₀W₀'s levels is off by 22.7%, and misses the limits too. On 7 more (alcohols, oxides of nitrogen and C2H2), which are too few to judge, the two are off by 12.5% and 20.6%, or 16.1% and 19.5% with a rough value for SiMe4.", "The rates, and the cross sections away from the peak, aren't checked.", "On 240 measured photoelectron bands up to 20 eV, of 50 small closed-shell molecules with no metal (matched in order), G₀W₀ is off by a mean of 0.24 eV (1.6%) and at most 1.0 eV, which passes the limit of 3% that was set beforehand. On 58 measured first bands of closed shells, many with heavy atoms, G₀W₀ is off by a mean of 0.15 eV (1.3%) and at most 0.5 eV, which passes the limit of 3% that was set beforehand. Radicals' aren't checked.", "On 16 measured polarisabilities (of hydrides, halides, three metallocenes and OsO4), ωB97M-V is off by a mean of 0.31 Å³ (3.6%), which passes the limit of 6% that was set beforehand, as do its trends. It had no case like this one, so this counts as unchecked."], "vertical_ionisation_energy_eV": {"ωB97M-V": 9.69, "PBE0-D3(BJ)": 9.35, "r²SCAN-D4": 9.13, "B2GP-PLYP-D3(BJ)": 9.61, "CCSD(T)": 9.81}, "Hartree–Fock_orbitals_[binding_eV,kinetic_eV,electrons]": [[10.7, 30.6, 2, "moved to the ionisation energy"], [10.8, 25.5, 2], [11.4, 24.7, 2], [11.7, 27.0, 2], [12.7, 27.9, 2], [13.1, 30.5, 2], [13.6, 30.3, 4], [13.8, 32.2, 2], [14.4, 37.3, 2], [14.9, 30.7, 2], [15.3, 29.7, 2], [16.0, 28.4, 4], [16.6, 27.4, 2], [17.3, 26.3, 2], [18.2, 31.7, 2], [18.8, 29.5, 2], [20.0, 30.9, 2], [21.9, 35.1, 2], [24.4, 36.5, 2], [25.8, 37.1, 2], [27.0, 35.8, 2], [28.3, 17.1, 2], [29.1, 29.9, 2], [29.4, 21.2, 2], [35.6, 45.6, 2], [208.3, 296.9, 2], [306.3, 435.9, 10], [426.0, 601.9, 2]], "BEB_cross_section_Å²": {"10 eV": 0.0441, "12 eV": 0.589, "15 eV": 2.62, "20 eV": 7.46, "30 eV": 14.9, "50 eV": 21.2, "70 eV": 22.6, "100 eV": 22.0, "200 eV": 17.4, "500 eV": 10.2, "1000 eV": 6.14}, "its_peak": {"eV": 74, "Å²": 22.7}, "BEB_rate_coefficient_for_Maxwellian_electrons_m³_per_s": {"kT = 2 eV": {"value": 4.1e-16, "with_the_methods'_highest_and_lowest_ionisation_energies": [4e-16, 4.8e-16]}, "kT = 3 eV": {"value": 3.7e-15, "with_the_methods'_highest_and_lowest_ionisation_energies": [3.7e-15, 4e-15]}, "kT = 5 eV": {"value": 2.6e-14, "with_the_methods'_highest_and_lowest_ionisation_energies": [2.6e-14, 2.8e-14]}, "kT = 10 eV": {"value": 1.5e-13, "with_the_methods'_highest_and_lowest_ionisation_energies": [1.5e-13, 1.5e-13]}}, "on_G₀W₀'s_levels": {"G₀W₀_levels_[binding_eV,kinetic_eV,electrons,make-up]": [[10.0, 31.2, 2, "60% Cl 3p, 27% C 2p"], [10.2, 25.8, 2, "97% Cl 3p"], [10.7, 25.0, 2, "94% Cl 3p"], [10.9, 27.5, 2, "85% Cl 3p"], [12.1, 29.6, 4, "37% C 2p, 30% Cl 3p"], [12.6, 30.3, 2, "44% C 2p, 32% Cl 3p"], [12.8, 32.1, 2, "28% Cl 3p, 25% C 2p"], [12.8, 32.4, 2, "42% C 2p, 23% Cl 3p"], [13.4, 37.4, 2, "57% C 2p"], [14.0, 30.9, 2, "50% C 2p, 32% H 1s"], [14.3, 30.5, 2, "56% C 2p, 38% H 1s"], [15.0, 29.1, 4, "56% C 2p, 30% H 1s"], [15.4, 27.7, 2, "32% C 2p, 30% Cl 3p"], [16.1, 26.6, 2, "61% C 2p, 27% H 1s"], [16.8, 32.9, 2, "46% C 2p, 21% H 1s"], [17.4, 30.3, 2, "51% C 2p, 23% H 1s"], [18.2, 31.3, 2, "37% C 2p, 25% N 2p"], [19.6, 35.7, 2, "28% H 1s, 28% C 2s"], [21.6, 37.0, 2, "29% C 2s, 27% H 1s"], [22.7, 38.2, 2, "46% C 2s, 25% H 1s"], [23.8, 35.7, 2, "41% C 2s, 25% H 1s"], [23.9, 18.5, 2, "67% Cl 3s"], [24.9, 22.9, 2, "48% Cl 3s"], [24.9, 29.3, 2, "35% C 2s, 26% Cl 3s"], [30.4, 46.3, 2, "43% N 2s, 22% C 2s"], [187.6, 296.5, 2, "99% B 1s", "DFT's"], [280.3, 435.5, 10, "99% C 1s", "DFT's"], [394.8, 601.4, 2, "100% N 1s", "DFT's"]], "BEB_cross_section_Å²": {"10 eV": 0.00295, "12 eV": 0.847, "15 eV": 3.61, "20 eV": 9.33, "30 eV": 17.7, "50 eV": 24.4, "70 eV": 25.6, "100 eV": 24.7, "200 eV": 19.3, "500 eV": 11.2, "1000 eV": 6.72}, "its_peak": {"eV": 72, "Å²": 25.6}, "BEB_rate_coefficient_for_Maxwellian_electrons_m³_per_s": {"kT = 2 eV": 5.6e-16, "kT = 3 eV": 4.9e-15, "kT = 5 eV": 3.3e-14, "kT = 10 eV": 1.8e-13}, "agreement": "Its first level, at 9.98 eV, is 3% above ωB97M-V's vertical ionisation energy without its spin–orbit shift. Its peak is 13% above that on Hartree–Fock's levels, and its rate at kT = 3 eV is 31% above theirs."}, "in_ωB97M-V": {"dipole_moment_D": 6.03, "mean_polarisability_Å³": 16.0}, "atoms_in_ωB97X-D3(BJ)_Å": "B 0.000 0.000 0.000; Cl -1.327 -0.409 -1.208; Cl 0.523 1.776 -0.200; C -0.251 -0.373 1.543; C 1.139 -0.782 2.098; C 2.131 -0.725 0.925; N 1.330 -0.932 -0.322; C 2.083 -0.554 -1.538; C 0.943 -2.362 -0.433; H -0.670 0.484 2.086; H -0.973 -1.197 1.647; H 1.119 -1.793 2.534; H 1.487 -0.107 2.893; H 2.580 0.272 0.843; H 2.936 -1.475 0.972; H 1.406 -0.624 -2.400; H 2.937 -1.234 -1.672; H 2.431 0.480 -1.442; H 0.327 -2.650 0.425; H 1.853 -2.980 -0.463; H 0.358 -2.504 -1.348", "run_times": ["ωB97X-D3(BJ) relaxations of a neutral species, with its vibrations, and its single points in four functionals and with spin–orbit coupling, and its ions at that structure, its Hartree–Fock orbitals and its dipole in small fields, in PySCF (21 atoms): 1,157 s on 8 vCPUs (Intel Xeon).", "ωB97X-D3(BJ) single points of a neutral and its cation, with the neutral's Hartree–Fock orbitals and G0W0 levels, in PySCF (21 atoms): 176 s on 8 vCPUs (Intel Xeon)."]}